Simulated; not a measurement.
{"formula": "MgRu6P4", "space_group": "P-6m2", "property": "orbital make-up of the electronic states", "method": {"name": "r²SCAN, with Löwdin's projections of the states", "program": "our DFT code", "known_error": "In our tests on 61 crystals, our DFT code and VASP agreed within 0.05 eV on a centre and 1 point on a share nine times in ten, but another choice of orbitals often changes a share by 10 to 60% of itself, and typically moves a centre by 0.1 eV, or by 0.3 for an early metal's d and 0.7 for a metal's p."}, "notes": ["Our DFT code projects the states on free atoms' orbitals, made orthogonal by Löwdin's method, and our own script averages over energy, so counts and shares are approximate.", "A shell's centre is the mean energy of the middle 80% of its filled states, over all its element's atoms, and its marks are the means around their 10% and 90% points. Its count includes its share of the bonds, so a formally empty shell has one too.", "Energies are from the Fermi level, and states are counted down to −12 eV, or −17 for P 3p. A shell may have gaps between its marks, so its centre is a mean and needn't be a level. Weight in a distant band can pull a mark far out, and the centre too.", "Densities of states are of both spins, and are converged to about 5%, except beside narrow peaks and in dips. Those at the Fermi level are averaged over about 0.1 eV, so beside a steep edge they take in its tail.", "The rest of the states lies in shells that aren't named, such as most elements' outer s, or in no orbital, as between the atoms. Most metals' empty p shells aren't projected on, so their neighbours' counts and shares take in part of that weight."], "values": {"filled_shells": {"Ru 4d": {"electrons_per_atom": 7.4, "centre_eV": -2.83, "lower_mark_eV": -6.1, "upper_mark_eV": -0.6}, "P 3p": {"electrons_per_atom": 3.4, "centre_eV": -5.2, "lower_mark_eV": -7.1, "upper_mark_eV": -2.0}}, "states_at_the_fermi_level_per_eV_per_atom": 0.39, "mean_states_per_eV_per_atom_in_ranges_from_the_fermi_level": {"−1.5 to 0 eV": 0.97, "−0.3 to 0 eV": 0.46, "0 to 0.3 eV": 0.43, "0 to 1.5 eV": 0.41}, "shares_at_the_fermi_level_percent": {"Ru 4d": 77, "P 3p": 11, "the rest": 12}, "states_at_the_fermi_level_per_eV_per_atom_of_its_element": {"Ru 4d": 0.55, "P 3p": 0.12}}, "structure": {"cell": {"a": 6.981, "c": 3.536}, "sites": [["Mg", "1a", 0, 0, 0], ["Ru", "3j", 0.5379, 0.4621, 0], ["Ru", "3k", 0.1955, 0.8045, 0.5], ["P", "1c", "1/3", "2/3", 0], ["P", "3k", 0.8147, 0.1853, 0.5]], "relaxed_in": "r²SCAN", "starting_structure": "a calculated one, made by putting other elements into a structure from the Materials Project or the Crystallography Open Database and relaxing it with the learned potential PET-OMat"}, "ground_state": {"method": "r²SCAN", "program": "our DFT code", "energy_above_hull_meV_per_atom": 0, "magnetic_order": "none"}, "notes_on_the_results": {"notes": ["Within 1.5 eV of the Fermi level the density of states, per eV and atom and averaged over about 0.1 eV, is highest (1.38) at −0.90 eV. It stays above half of that from −1.73 to −0.28 eV, which reaches beyond those 1.5 eV. Within 1.5 eV of the Fermi level it is lowest (0.22) at +0.95 eV."]}, "run_times": {"this_property": ["Our DFT code, r²SCAN single point with density of states (11 atoms, 360 k-points, 2,299-point k-mesh for the density of states): 22 s on 16 vCPUs (AMD EPYC)."]}}